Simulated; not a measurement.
{"title": "The binding of Zn–O pairs in Cu", "host": {"structure": "face-centred cubic", "space_group": "Fm-3m (225)", "sites_in_the_supercell": 108, "its_shortest_side_Å": 10.7}, "method": "Plane-wave PAW DFT in VASP 6.6.1, at 0 K and with no zero-point energy, in one periodic supercell of the ideal crystal. The learned potential PET-MAD proposed starts, and r²SCAN relaxed them. PBEsol and RPBE are single points on those structures, scaled to each one's own volume, and might themselves prefer others. All three share r²SCAN's corrections for a denser k-mesh and for elastic images. Relaxations were at a fixed lattice, at 420 eV on a 2×2×2 shifted mesh. The pairs' began shaken, and any symmetry that they nearly ended with was then made exact. The guests' values are from final single points at 500 eV, on a 4×4×4 shifted mesh, with Gaussian smearing of 0.2 eV extrapolated to none. The denser mesh is 6×6×6 shifted, with r²SCAN's density held, so VASP warns of its stress and forces, which aren't used. The potential relaxed 33 placings of the pair, and r²SCAN 3 of those: the nearest few, and the potential's lowest. So a lower form, or a bound one further apart, can have been missed. Sites are compared without the correction for images, with a replaced atom going to the bulk. No run with a guest had spin.", "definitions": "A binding energy is the total energy of the two lone guests' cells, less that of the pair's cell and the perfect one, so it's positive where they attract. It's corrected for each cell's elastic energy with its periodic images, by point dipoles in an anisotropic continuum, from r²SCAN's stresses and stiffness in all three methods. Each guest is on the site that r²SCAN found lowest for it alone, of those listed as tried, and may shift in a pair. Only the lowest place of each sort is given, and another, such as a second kind of void, can lie within 0.03 eV. The host lacks only the atoms that the guests replace. No further vacancy, antisite or third guest takes part, and nothing precipitates, though any of those may lie far lower. Spins are collinear, with no spin–orbit coupling. A relaxation volume is that by which the free crystal would swell, and a moment is that in the atom's own sphere. A guest's neighbours are the host's atoms up to 0.35 Å beyond its nearest. A lone guest's offset of under 0.1 Å from its site may only be left from a shaken start.", "lab_check": "Pairs of a substitutional and an interstitial guest missed our mark against measurements. For O with Ti, V and Ta in Nb, r²SCAN binds too weakly by 0.19, 0.14 and 0.24 eV (27, 25 and 80%), so its mean error is 37% of their mean binding, where the mark was 30%. The signs and the order are right. Those measurements (Lauf and Altstetter, Acta Metall. 27, 1979) rest on a model of trapping in alloys of a few per cent. No other host, and no interstitial but O, was checked.", "known_errors": "The cell's size is probably the largest error. Going from 108 to 256 atoms moved r²SCAN's binding energy of the closest pair by 0.004 eV (2%) for Al–Al in Cu and 0.005 (10%) for Cu–Cu in Al, but by 0.08 (48%) for Ti–O in Al, whose greatest fell by 0.06 (60%). So one of under about 0.1 eV may be the cell's, even where the methods agree. Relaxing at the coarser settings can leave 0.02 eV, which is 20% of a weak binding of 0.1 eV. In five cases, denser meshes moved r²SCAN's by up to 0.024 eV (at most 14% of a case's largest), and the other two methods', with the shared correction, by up to 0.04 (at most 42%). In two, a higher cutoff with harder datasets moved them by up to 0.008 eV (5%). Those tests moved a lone guest's relaxation volume by up to 1.3 Å³ (20%). A harder search with the same potential, from another seed, found no lower pair in 6 of 6 cases. All these tests were in Al or Cu, but for one of the self-consistent mesh in Mo. Halving the smearing moves a binding energy by 0.005 eV on average (5% of a weak one), and by up to 0.025. No second code has repeated these values.", "host's_volume_per_atom_Å³": {"r²SCAN": 11.39, "PBEsol": 11.31, "RPBE": 12.41}, "lone_guests_in_r²SCAN": {"Zn": {"site": "in place of Cu", "neighbours_Å": "12 Cu at 2.54", "off_its_site_Å": 0.0, "Bader_charge": 0.28, "relaxation_volume_Å³": 2.0, "principal_elastic_dipoles_eV": [2.1, 2.1, 2.1]}, "O": {"site": "between the sites", "other_sites_tried_eV_above_it": {"off-centre in a vacancy of Cu": 0.25}, "neighbours_Å": "6 Cu at 1.97", "Bader_charge": -1.14, "relaxation_volume_Å³": 11.6, "principal_elastic_dipoles_eV": [11.8, 11.8, 11.8]}}, "pairs": [{"distance_Å": 1.98, "binding_energy_eV": {"r²SCAN": 0.073, "PBEsol": 0.061, "RPBE": 0.091}, "of_which_the_corrections_eV": {"for_images": 0.01, "to_the_densest_mesh": 0.006}, "r²SCAN": {"shared_neighbours": 0, "host's_largest_move_Å": 0.19, "Zn": {"neighbours_Å": "4 Cu at 2.43, 4 Cu at 2.58", "off_its_site_Å": 0.24, "Bader_charge": 0.47}, "O": {"neighbours_Å": "4 Cu at 1.98, 1 Cu at 2.00", "Bader_charge": -1.18}}}, {"distance_Å": 3.16, "binding_energy_eV": {"r²SCAN": 0.008, "PBEsol": 0.014, "RPBE": 0.019}, "of_which_the_corrections_eV": {"for_images": 0.008, "to_the_densest_mesh": 0.003}, "r²SCAN": {"shared_neighbours": 3, "host's_largest_move_Å": 0.19, "Zn": {"neighbours_Å": "3 Cu at 2.52, 6 Cu at 2.56, 3 Cu at 2.59", "off_its_site_Å": 0.04, "Bader_charge": 0.27}, "O": {"neighbours_Å": "3 Cu at 1.96, 3 Cu at 1.97", "Bader_charge": -1.15}}}, {"distance_Å": 4.03, "binding_energy_eV": {"r²SCAN": 0.008, "PBEsol": 0.007, "RPBE": 0.01}, "of_which_the_corrections_eV": {"for_images": 0.007, "to_the_densest_mesh": 0.001}, "r²SCAN": {"shared_neighbours": 1, "host's_largest_move_Å": 0.19, "Zn": {"neighbours_Å": "1 Cu at 2.45, 1 Cu at 2.51, 5 Cu at 2.54, 3 Cu at 2.56, 2 Cu at 2.58", "off_its_site_Å": 0.04, "Bader_charge": 0.28}, "O": {"neighbours_Å": "1 Cu at 1.96, 5 Cu at 1.97", "Bader_charge": -1.14}}}], "greatest_binding_energy_of_these_eV": {"r²SCAN": 0.073, "PBEsol": 0.061, "RPBE": 0.091}, "the_methods'_agreement": {"the_closest_form": "attracts in r²SCAN, PBEsol and RPBE", "each_method's_lowest_form": "attracts in r²SCAN, PBEsol and RPBE", "methods_that_prefer_another_form_than_r²SCAN's_by_over_0.02_eV": "none"}, "pairing_constant": {"about": "The number of pairs over the product of the lone guests' numbers, all three counted per host atom, in a dilute solution at equilibrium. It's summed over the listed forms that bind, each by its number of orientations, and has no vibrational or magnetic entropy, so it's good only to an order of magnitude at best. It's less sure where a lone guest rattles on its site, as F does in Cu, whose 24 orientations could as well count as one. The guests may not move fast enough to reach it.", "log10_at_100_°C": {"r²SCAN": 2.0, "PBEsol": 1.9, "RPBE": 2.2}, "log10_at_400_°C": {"r²SCAN": 1.8, "PBEsol": 1.7, "RPBE": 1.8}}, "atoms_near_r²SCAN's_lowest_pair_Å": "Zn 0.00 0.00 0.00; O 0.00 0.00 1.98; Cu 1.98 0.00 2.05; Cu -1.98 0.00 2.05; Cu 0.00 1.98 2.05; Cu 0.00 -1.98 2.05; Cu 0.00 0.00 3.98; Cu 1.84 0.00 -1.59; Cu -1.84 0.00 -1.59; Cu 0.00 1.84 -1.59; Cu 0.00 -1.84 -1.59; Cu 1.82 1.82 0.22; Cu -1.82 1.82 0.22; Cu 1.82 -1.82 0.22; Cu -1.82 -1.82 0.22; Cu 1.81 1.81 3.84; Cu -1.81 1.81 3.84; Cu 1.81 -1.81 3.84; Cu -1.81 -1.81 3.84; Cu 0.00 0.00 -3.34", "run_times": ["a reference's energy against its size, by r²SCAN in VASP (1 atoms): 138 s on 32 vCPUs (AMD EPYC).", "a reference's energy against its size, by PBEsol in VASP (1 atoms): 50 s on 32 vCPUs (AMD EPYC).", "a reference's energy against its size, by RPBE in VASP (1 atoms): 55 s on 32 vCPUs (AMD EPYC).", "a relaxation by r²SCAN at the quick settings, in VASP, 9 runs (108 to 109 atoms): 539 to 2,510 s each on 32 vCPUs (AMD EPYC, Intel Xeon).", "the strained host, for its stiffness, by r²SCAN in VASP, 6 runs (1 atoms): 391 to 592 s each on 32 vCPUs (AMD EPYC).", "tests of the perfect cell for a distortion and a moment, by r²SCAN in VASP (108 atoms): 4,659 s on 32 vCPUs (AMD EPYC).", "a single point by r²SCAN at the final settings, and on a denser mesh with its density held, in VASP, 7 runs (108 to 109 atoms): 1,331 to 9,872 s each on 32 vCPUs (AMD EPYC).", "a search with the learned potential PET-MAD, 6 runs: 43 to 144 s each on 8 vCPUs (AMD EPYC, Intel Xeon).", "a single point by PBEsol at the final settings, in VASP, 6 runs (108 to 109 atoms): 366 to 2,392 s each on 32 vCPUs (AMD EPYC).", "a single point by RPBE at the final settings, in VASP, 6 runs (108 to 109 atoms): 449 to 1,617 s each on 32 vCPUs (AMD EPYC, Intel Xeon)."]}